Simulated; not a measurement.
{"formula": "CuInW2O8", "space_group": "C2/c", "property": "point defect", "of": {"defect": "Gd on In's site"}, "method": {"name": "HSE06 supercell at one k-point, with the atoms held where r²SCAN left them after a search in PBEsol, and corrected for its size, with the 4f electrons of Gd held in the core, as many as Gd³⁺ has", "program": "VASP 6.6.1, with our DFT code for the band gap and the permittivities, and pydefect 0.10.1 for the correction", "known_error": "This sort of defect wasn't checked systematically, but donors' levels deeper than 0.1 eV were 0.3 eV from measured ones on average, and anion vacancies' 0.5 eV; any level at which the 4f shell of Gd gains or loses an electron is missing, and so is any charge that needs one."}, "notes": ["Charges from +2 to −2 were calculated, in a supercell of 96 atoms whose images lie 9.9 Å apart. There, at one mean-value k-point, away from Γ, VASP relaxed 15 defect structures with PBEsol, and then, with r²SCAN, the best at each charge that the defect held. A relaxation stops, often at its first step in the second functional, once it is predicted to gain under 4 meV more in the first or 8 meV in the second, and that gain is counted. One that runs out of steps may have up to 50 meV left. The size correction (after Kumagai and Oba) uses a static permittivity of 14 to 22 by axis.", "VASP then ran HSE06 on one of the defect's structures and on the perfect cell, with the atoms held. Those are the states that were stable in r²SCAN or might become so, and the hybrid hasn't tested any other charge. The valence-band top is the perfect cell's highest level, moved by r²SCAN's step from its k-point to the true top, and the gap of 1.7 eV is HSE06's by our DFT code. These values leave out spin–orbit coupling, which hardly changes the ground state's gap.", "The 4f electrons of Gd are held in the core, so any band edge, level or trapping that they would bring is left out.", "An electron that might trap itself beside it wasn't sought. Only the nearest neighbours are listed, so longer bonds may be left out.", "The remaining notes are on the crystal's structure and ground state.", "r²SCAN puts Cu's and Ag's filled d levels too high, so such a compound's gap is typically 0.8 to 1.5 eV too narrow, and can close."], "structure": {"cell": {"a": 9.583, "b": 11.667, "c": 4.97, "beta": 91.46}, "sites": [["Cu", "4e", 0, 0.1554, 0.25], ["In", "4e", 0, 0.6619, 0.25], ["W", "8f", 0.2412, 0.0883, 0.7474], ["O", "8f", 0.1187, 0.1877, 0.5963], ["O", "8f", 0.1292, 0.3178, 0.1024], ["O", "8f", 0.1454, 0.4474, 0.5618], ["O", "8f", 0.1419, 0.0502, 0.0563]], "relaxed_in": "r²SCAN", "starting_structure": "a measured one from the Crystallography Open Database"}, "values": {"host_band_gap_eV": 1.68, "stable_charges": [0], "transition_levels": []}, "ground_state": {"method": "r²SCAN", "program": "our DFT code", "energy_above_hull_meV_per_atom": 0, "magnetic_order": "none"}, "notes_on_the_results": {"notes": ["The defect is neutral at every Fermi level, with no level found in the gap. No positive state was found to be stable in the gap. No negative state was found to be stable in the gap.", "Counting from the valence-band top, the study from r²SCAN's energies, in the same gap, has no level in the gap.", "At a charge of 0, it has 6 O at 2.20 to 2.37 Å, where In had 6 O at 2.12 to 2.24 Å."]}, "run_times": {"this_property": ["Our DFT code, r²SCAN single point (24 atoms, 36 k-points): 14 s on 4 vCPUs (AMD EPYC).", "Our DFT code, HSE06 single point with band energies (24 atoms, 54 k-points, bands at 4 k-points): 4.3 min on 16 vCPUs (AMD EPYC).", "Our DFT code, r²SCAN single point with band energies (24 atoms, 90 k-points, bands at 4 k-points): 10 s on 16 vCPUs (AMD EPYC).", "Our DFT code, r²SCAN DFPT Γ-point phonons, permittivity and Born charges with their ground state (24 atoms, 80 k-points, further k-points of its own for the field's response): 4.9 min on 16 vCPUs (AMD EPYC).", "pydefect, finite-size charge corrections, 12 runs: 2 to 3 s each on 4 vCPUs (Intel Xeon), summing to 25 s.", "Its runs, timed or not, include those on the perfect crystal, and the semilocal search for the defect's structures."]}}